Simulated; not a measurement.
{"film": "amorphous In–Ga–Zn oxide (In:Ga:Zn = 4:2:3)", "defect": "one or two trapped holes", "series": "Trapped holes in amorphous In–Ga–Zn oxide (In:Ga:Zn = 4:2:3), from site to site", "method": "Plane-wave PAW DFT in our DFT code, at the one k-point (¼, ¼, ¼) and at the film's own fixed lattice. r²SCAN found the structures, with the middle of a smooth cutoff at 330 eV in the searches and then at 540 eV. HSE06, DD-PBE0 and HISS are single points at those structures, at 510 eV. DD-PBE0 has 1/ε∞ = 0.267 of exact exchange, by the film's calculated ε∞, and HISS is a double range-separated hybrid. An even number of electrons was relaxed without spin, and then tested for a lower magnetic state in r²SCAN, but not in the hybrids. \"HSE06, relaxed\" is no single point, but has each structure converged again in HSE06. At each charge DFT relaxed starting structures about the site. Where a first round of those gave a form of the wanted sort, with an even number of electrons, a learned potential proposed more. The lowest form of that sort was taken, which needn't be the lowest in the cell. Where hops were searched, it then settled, step by step, into any lower minimum that it reaches with its charge kept, either over less than 0.2 eV or, if that minimum is no hop away, by a way no higher than its lowest hop. The film wasn't annealed about it. No atom comes or goes, and charge 0 is the perfect film. At +2 two O are bonded, as a peroxide. The first starts lay within about 3.5 Å of the chosen O, and were followed wherever they relaxed to. At +1 one hole is trapped, within 4.2 Å of the chosen O, and may lie on other atoms. A single hole counts as trapped if two atoms have at least 0.45 of its spin in r²SCAN, by Hirshfeld's moments. r²SCAN tends to spread a hole, and to distort the film too little about it. It may find none where a hybrid would, and the hybrids' single points may bind one too weakly. That, or a missed form, would make the correlation energy U too low. So a hole was also relaxed in HSE06 directly, with the metals pushed back from one O near the defect, and the spin set there. It began from r²SCAN's lowest minimum, or from the form with no hole, and r²SCAN's starts may include its result. In \"HSE06, relaxed\", levels and comparisons between sites take the lower of the two forms, unless that hole went over 4.2 Å away. Where it's over 0.1 eV the lower, those comparisons leave out the other methods' values that involve this charge, as a film's means always do. They leave out those values in every method where HSE06's hole didn't stay at the defect, and r²SCAN's lies over 0.2 eV above one that spread or went elsewhere. A formation energy has the Fermi level at the same method's conduction edge and has Kumagai and Oba's correction for a charge's images. A level (q/q′) is the Fermi level at which those charges' lowest forms tie. Unless they say otherwise, levels are counted from the same method's conduction edge in the perfect cell, with its atoms at rest, so a positive one is in the band. The valence edge is that cell's highest filled level, and a level under it means that the holes would rather be in the band. Two charges' forms may lie at different places, and what is calculated from both then includes the energy of that move. The edges are from a 2×2×2 mesh through Γ. Electrons that spread over more than a quarter of the atoms are the band's, and give no value. Atoms' charges and spins, lengths and harmonic wavenumbers are r²SCAN's, the last with all but the defect's own atoms held. A free energy adds the ideal gases, those atoms' modes and an O₂'s spin states, less the chosen O's three modes for each O of the film that those atoms include or replace, and no other change in the film's vibrations or edges. To see whether the glass itself had relaxed, each of r²SCAN's forms was undone and relaxed, which can miss a gain. A form one hop away wasn't, and may include one. It's the end of a hop that was recorded, and others may end lower. In, Ga and Zn count as bonded to O, F or N within 2.65, 2.35 and 2.5 Å, and to Cl within 0.35 more. Two anions are bonded within 2.1 Å, or 2.3 with Cl. A metal's count of O leaves out an added O₂. Its bond to O is broken or made if it passes that length by 0.15 Å on both sides. Coordinates are in Å from the middle of the defect's anions, or from the O that has most of a lone hole, as are a form's distances to the chosen site and to other forms. The film's change leaves out any atom that is added or taken out, with its bonds.", "film's_making": "The film is modelled by 6 cubic, periodic and stoichiometric cells of 168 atoms, with no surface and no hydrogen of their own. A learned potential cooled each from a melt, at 10 K/ps from 1,900 to 700 K, at no pressure. 2 more of this film's cells were dropped for beginning to crystallise. r²SCAN relaxed the cells to zero pressure, though a cube keeps a shear stress of about 1 GPa, and aged them: it put a vacancy (neutral, and +2) or a proton at each O, or a hydride beside each metal atom, relaxed, undid that and relaxed again, and kept any form that was over 0.04 eV lower with no O–O or metal–metal bond. A wider search can still find lower ones. A sputtered or ALD film isn't made so, and its structure may differ.", "known_errors": "At 30 sites of ten such defects in three compositions, r²SCAN's search was repeated with up to twice the starts and other random shakes. Of their 55 forms, 51 kept their energy within 0.05 eV. The other four differed by 0.3 to 0.5 eV (20 to 35% of r²SCAN's mean gap), two each way, so a search can miss a lower form. In cells four times as large, relaxed again in r²SCAN at the lower cutoff and with no new search, 55 formation energies moved by 0.13 eV, and 39 levels by 0.12 (root mean squares; both about 9% of that gap). Those of charged added O, of two holes and of two trapped electrons moved by up to 0.5. One lone hole spread further there. At the same structures, 16 r²SCAN levels differed in VASP by 0.04 eV, and 47 formation energies by 0.08 (root mean squares; 3 and 6% of that gap). From each method's conduction edge, 27 two-electron levels of added O, and of N, F or Cl in an O's place, lay on average 0.60 eV higher in r²SCAN than in the RPA with G₀W₀'s edge, and 0.42 higher in HSE06 (20 and 14% of G₀W₀'s gap). DD-PBE0's and HISS's differed from the RPA's by 2 and 4% of it (root mean squares).", "lab_check": "No energy or level of this defect in an amorphous film was compared with a measurement, so those and their trends with composition are unchecked. We found no sound measured energy of a peroxide of In, Ga or Zn. In crystals, the enthalpies of making Li₂O₂, SrO₂ and BaO₂ from their metals' oxides and O₂ were compared with measured ones, at 298 K and with r²SCAN's harmonic modes. HSE06's were too high by 0.29 eV for each added O (a root mean square; 49% of their size), which misses our bar of 0.2 eV, DD-PBE0's by 49%, HISS's by 41% and r²SCAN's by 27%. HSE06's changes between metals were off by 17% of the measured changes, within our bar of 50%. In crystalline β-Ga₂O₃ a spin resonance is put down to a hole that traps itself on one O, though that is disputed. r²SCAN's search found none there, which is a miss. HSE06's direct relaxation was added after that, and so doesn't count, but traps one, with its level 0.14 eV (3% of the gap) over the valence edge. HSE06's gap of amorphous InGaZnO₄ is 21% under measured ones, and DD-PBE0's and HISS's are 8 to 9% over.", "cell": {"atoms": "In32 Ga16 Zn24 O96", "side_Å": 12.96, "film's_density_g/cm³": 6.04}, "site": "cell 4, site 87, an O that was chosen for having the largest share of its cell's highest filled level in r²SCAN", "that_O_in_the_perfect_film": {"its_metals_(and_how_many_O_each_has)": "Zn at 1.90 Å (4 O), In at 2.04 Å (6 O), In at 2.17 Å (6 O)", "Bader_charge_e": -1.26, "electron's_potential_energy_over_the_mean_at_O_eV": 0.96, "atoms_within_3.5_Å_of_it_xyz": "O 0.00 0.00 0.00; Zn 0.29 -1.75 0.68; In 1.09 0.09 -1.73; In -0.96 1.93 -0.28; O 1.12 2.28 -1.05; O -0.98 -0.20 -2.61; O -2.80 0.72 -0.17; O 0.45 -0.79 2.82; O 0.13 2.62 1.44; O 2.78 -0.52 1.01; O -1.51 -2.43 1.23; In 0.30 1.27 2.96; O 1.37 -3.19 -0.09"}, "cell's_gap_eV": {"r²SCAN": 1.03, "HSE06": 2.09, "DD-PBE0": 2.94, "HISS": 3.02, "HSE06, relaxed": 2.14}, "calculated_static_permittivity_in_the_correction": 13.1, "charges": [{"charge": "+2", "starting_structures": "47, of which 3 shared their charge with a band, or had no bond to hold it", "it_is": "a peroxide ion", "bonds": ["O–O at 1.485 Å"], "its_anions": [{"atom": "O", "its_metals_(and_how_many_O_each_has)": "Zn at 2.01 Å (3 O), In at 2.18 Å (6 O)", "Bader_charge_e": -0.68}, {"atom": "O", "its_metals_(and_how_many_O_each_has)": "Ga at 1.97 Å (5 O), In at 2.22 Å (5 O)", "Bader_charge_e": -0.7}], "from_the_chosen_site_Å": 2.1, "film's_change": {"furthest_move": "O by 1.37 Å", "move_over_0.5_Å": "2 O", "bonds_broken": "1 In–O and 1 Zn–O"}, "atoms_within_3.5_Å_xyz": "O -0.68 0.08 -0.28; O 0.68 -0.08 0.28; Zn -1.70 -1.65 -0.10; Ga 2.06 0.95 -0.69; In 0.50 -0.54 2.44; In -0.80 0.60 -2.39; O -1.55 -0.19 2.41; O 1.34 0.88 -2.44; O -0.51 -2.91 -0.80; O 1.52 2.68 0.00; O -0.90 2.68 -1.69; O 3.01 -0.67 -1.18; O 0.64 -2.67 1.86; O 0.45 1.55 3.06; In -1.71 1.85 2.42", "its_own_atoms'_wavenumbers_cm⁻¹": [858, 548, 432, 300, 245, 195], "formation_energy_eV": {"r²SCAN": 1.91, "HSE06": 2.22, "DD-PBE0": 2.96, "HISS": 3.02, "HSE06, relaxed": 2.26}, "of_which_the_images'_correction_in_r²SCAN_eV": 0.48}, {"charge": "+1", "starting_structures": "11", "atoms_with_at_least_0.1_of_the_hole's_spin": [{"atom": "O", "its_metals_(and_how_many_O_each_has)": "Zn at 1.96 Å (4 O), In at 2.09 Å (6 O), In at 2.35 Å (6 O)", "Bader_charge_e": -0.89, "spin": 0.63}, {"atom": "O", "its_metals_(and_how_many_O_each_has)": "Ga at 1.94 Å (5 O), In at 2.12 Å (6 O), Zn at 2.20 Å (5 O), In at 2.26 Å (6 O)", "Bader_charge_e": -1.23, "spin": 0.16, "from_the_first_Å": 2.53}], "from_the_chosen_site_Å": 0.15, "film's_change": {"furthest_move": "O by 0.18 Å"}, "atoms_within_3.5_Å_xyz": "O 0.00 0.00 0.00; Zn 0.30 -1.76 0.80; In 1.21 0.23 -1.69; In -0.96 2.14 -0.24; O -0.93 -0.08 -2.35; O 1.14 2.34 -0.99; O -2.73 0.87 -0.08; O 2.68 -0.32 0.99; O 0.46 -0.67 2.78; O 0.18 2.64 1.48; O -1.51 -2.33 1.32; In 0.31 1.39 3.08; O 1.11 -1.66 -2.77; O 1.40 -3.11 -0.03", "formation_energy_eV": {"r²SCAN": 1.13, "HSE06": 1.52, "DD-PBE0": 1.9, "HISS": 1.95, "HSE06, relaxed": 1.52}, "of_which_the_images'_correction_in_r²SCAN_eV": 0.12, "the_hole_as_it_relaxed_in_HSE06_directly,_with_that_method's_lengths_and_spins": {"atoms_with_at_least_0.1_of_the_hole's_spin": [{"atom": "O", "its_metals_(and_how_many_O_each_has)": "Zn at 1.99 Å (4 O), In at 2.10 Å (6 O), In at 2.43 Å (6 O)", "spin": 0.8}, {"atom": "O", "its_metals_(and_how_many_O_each_has)": "Ga at 1.92 Å (5 O), In at 2.12 Å (6 O), Zn at 2.22 Å (5 O), In at 2.24 Å (6 O)", "spin": 0.1, "from_the_first_Å": 2.53}], "from_the_chosen_site_Å": 0.17, "from_the_other_charges'_forms_Å": {"+2": 2.1}, "film's_change": {"furthest_move": "Zn by 0.20 Å"}, "formation_energy_eV": {"HSE06, relaxed": 1.52}}}], "between_the_charges'_forms_in_r²SCAN_Å": {"+2 and +1": 2.1}, "levels_from_the_conduction_edge_eV": {"(+2/0)": {"r²SCAN": -0.96, "HSE06": -1.11, "DD-PBE0": -1.48, "HISS": -1.51, "HSE06, relaxed": -1.13}, "(+2/+1)": {"r²SCAN": -0.79, "HSE06": -0.69, "DD-PBE0": -1.06, "HISS": -1.08, "HSE06, relaxed": -0.74}, "(+1/0)": {"r²SCAN": -1.13, "HSE06": -1.52, "DD-PBE0": -1.9, "HISS": -1.95, "HSE06, relaxed": -1.52}}, "those_levels_over_the_valence_edge_eV": {"(+2/0)": {"r²SCAN": 0.07, "HSE06": 0.98, "DD-PBE0": 1.47, "HISS": 1.51, "HSE06, relaxed": 1.01}, "(+2/+1)": {"r²SCAN": 0.24, "HSE06": 1.39, "DD-PBE0": 1.88, "HISS": 1.94, "HSE06, relaxed": 1.4}, "(+1/0)": {"r²SCAN": -0.1, "HSE06": 0.56, "DD-PBE0": 1.05, "HISS": 1.07, "HSE06, relaxed": 0.62}}, "correlation_energy_U,_the_second_electron's_level_less_the_first's_eV": {"r²SCAN": -0.34, "HSE06": -0.83, "DD-PBE0": -0.83, "HISS": -0.87, "HSE06, relaxed": -0.78}, "repeats": [{"method": "r²SCAN in VASP 6.6.1, with its usual PAW potentials (In_d, Ga_d, Zn and O), at 600 eV and at the same k-point and structures. Where a filled level lies within 0.5 eV of the conduction edge, the lower of a singlet and a triplet is taken. A charged cell's PBEsol start warns of BRMIX, as it begins from neutral atoms. The gases, the alignment, the gap and the edge are VASP's own, the last two from a run at Γ alone.", "cell's_gap_eV": 1.0, "formation_energy_by_charge_eV": {"+2": 1.94}}], "notes": ["In r²SCAN the level (+1/0) is under the valence edge, so that charge's holes would rather be in the band."], "note_on_the_runs": "A run of rough relaxations has up to four, with the time of all and the steps of the longest.", "run_times": ["rough r²SCAN relaxations of a search, in our DFT code, 25 runs (168 atoms): 174 to 1,896 s each on 4 vCPUs (AMD EPYC, Intel Xeon).", "relaxations with a learned potential, and not DFT (168 atoms): 6 s on one shared H100.", "r²SCAN relaxation and single point, in our DFT code, 2 runs (168 atoms): 417 to 484 s each on 8 vCPUs (Intel Xeon).", "single points in HSE06, DD-PBE0, HISS, with the search for lower states, in our DFT code, 2 runs (168 atoms): 49 to 99 s each on one H100.", "HSE06 relaxation and single point, in our DFT code, 3 runs (168 atoms): 30 to 63 s each on one H100.", "r²SCAN force constants by finite differences, in our DFT code, 2 runs (168 atoms): 430 to 1,035 s each on 8 vCPUs (Intel Xeon).", "r²SCAN relaxation and single point, in our DFT code (168 atoms): 13 s on one H200.", "rough r²SCAN relaxations of a search, in our DFT code (168 atoms): 78 s on 8 vCPUs (AMD EPYC).", "single points in HSE06, DD-PBE0, HISS, with the search for lower states, in our DFT code (168 atoms): 37 s on one H200.", "HSE06 relaxation and single point, in our DFT code (168 atoms): 28 s on one H200.", "single points in r²SCAN, HSE06, DD-PBE0, HISS, with the search for lower states, in our DFT code (168 atoms): 120 s on one H200.", "single points in HSE06, with the search for lower states, in our DFT code (168 atoms): 39 s on one H200."]}